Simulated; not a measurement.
{"formula": "CeRu2Si2", "space_group": "I4/mmm", "property": "relaxed structure and ground state", "method": {"name": "revPBE+D3", "program": "dft", "in_general": "The crystal is relaxed with density functional theory in a plane-wave PAW code, using revPBE+D3, with spin. That is revPBE, a GGA functional, with the D3(BJ) correction for dispersion forces. DFT starts from a learned potential's guess (PET-MAD or PET-OMat) where that lies near the starting structure, and from the starting structure too where the guess goes far. A few collinear magnetic orders are tried wherever a moment survives, and the relaxation keeps the starting symmetry unless such an order lowers it. All this is at 0 K, for perfectly ordered crystals, without zero-point energy, spin–orbit coupling or a Hubbard U."}, "notes": ["Ce's 4f electrons are in the valence. Functionals often place such levels poorly, and we haven't tested revPBE+D3 on them."], "structure": {"cell": {"a": 4.14, "c": 9.513}, "sites": [["Ce", "2a", 0, 0, 0], ["Ru", "4d", 0, 0.5, 0.25], ["Si", "4e", 0, 0, 0.3709]], "relaxed_in": "revPBE+D3", "starting_structure": "a measured one from the Crystallography Open Database", "before_relaxation": {"space_group": "I4/mmm", "cell": {"a": 4.185, "c": 9.794}, "sites": [["Ce", "2a", 0, 0, 0], ["Ru", "4d", 0, 0.5, 0.25], ["Si", "4e", 0, 0, 0.3684]]}}, "values": {"volume_Å3_per_atom": 16.3, "density_g_per_cm3": 8.12, "formation_energy_eV_per_atom": -0.892, "band_gap_eV": 0.0, "magnetic_order": "antiferromagnetic", "net_spin_moment_μB_per_formula_unit": 0.0, "largest_atomic_spin_moment_μB": 0.31}, "measured": ["Measured at an unlisted temperature: a = 4.185 Å and c = 9.794 Å (Lejay et al., Journal of Crystal Growth 130, 238, 1993; COD 1527725). The relaxed volume is 5.0% smaller. In the measured cell, the relaxed fractional coordinates put every atom within 0.03 Å of its measured place. One Si atom's nearest Si in the measured crystal lies at 2.58 Å, and in the relaxed one those two lie 2.46 Å apart. Either the calculation or the measurement may be at fault, since published coordinates are often much less sure than the cell."], "notes_on_the_results": {"notes": ["Relaxed CeRu₂Si₂: space group I4/mmm, 5 atoms in the primitive cell, 16.30 Å³ per atom, 8.12 g/cm³", "Neighbours: Ce has 8 Ru at 3.15 Å and 8 Si at 3.17 Å [2 more Si at 3.53 Å]. Ru has 4 Si at 2.37 Å, 4 Ru at 2.93 Å and 4 Ce at 3.15 Å. Si has 4 Ru at 2.37 Å, 1 Si at 2.46 Å and 4 Ce at 3.17 Å [1 more Ce at 3.53 Å].", "Formation energy: −0.892 eV per atom, from fcc Ce (space group Fm-3m), hcp Ru (space group P6_3/mmc) and Si (space group Fd-3m).", "Magnetism: undecided, since the lowest states are too close to rank with confidence. The results here are for one of them, which is antiferromagnetic, with no net moment. Spins are parallel out to 4.14 Å, and opposed in all of the Ce–Ce pairs at 5.59 Å and in none at 5.85 Å. The spins form alternating (001) layers, 4.8 Å apart. The moments within atomic spheres, whose radii are about 0.4 of each atom's shortest bond and so grow with it, are Ce ±0.31 μB. A first search missed these moments, which only some starts reach. DFT often gives such a metal moments that the real one lacks, so these may not be real.", "This is the lowest state found from six collinear starts. On the structure relaxed from parallel spins, rougher runs with fewer k-points give the states these energies in meV per Ce, by the share of Ce–Ce pairs that are opposed: this order (none at 4.14 Å and all at 5.59 Å), −2.6; parallel, −0.7; no moments, 0. With the full k-points, and relaxed only where that promised a gain, this state lies 2.6 meV per Ce below the state without moments. Relaxing this order promised next to no gain, so its structure is the one to which the parallel start relaxed.", "Band gap (revPBE+D3): none, so it is a metal. The density of states at the Fermi level, averaged over about 0.1 eV, is 0.97 per eV per atom."]}, "run_times": {"this_calculation": ["revPBE+D3 single point, 21 runs: from 2 s (5 atoms, 400 k-points, light settings) to 1.8 min (10 atoms, 576 k-points, spin-polarised) on 4 vCPUs, summing to 7.7 min.", "revPBE+D3 single point, 2 runs (spin-polarised): 25 s (5 atoms, 1,152 k-points) and 66 s (10 atoms, 576 k-points) on 16 vCPUs (AMD EPYC).", "revPBE+D3 relaxation, 2 runs (5 atoms, 512 k-points, spin-polarised, 6 steps): 40 s each on 4 vCPUs (AMD EPYC).", "revPBE+D3 single point with band energies, 2 runs (10 atoms, 576 k-points, bands at 144 k-points, spin-polarised): 18 to 74 s each on 16 vCPUs (AMD EPYC).", "s-dftd3, D3 dispersion energies at several volumes (5 atoms): 2 s on 4 vCPUs (AMD EPYC).", "Together these used 85 vCPU-minutes."]}}